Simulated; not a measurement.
{"formula": "Sr2Co3RuGe4", "space_group": "P-4m2", "property": "orbital make-up of the electronic states", "method": {"name": "r²SCAN, with Löwdin's projections of the states", "program": "our DFT code", "known_error": "In our tests on 61 crystals, our DFT code and VASP agreed within 0.05 eV on a centre and 1 point on a share nine times in ten, but another choice of orbitals often changes a share by 10 to 60% of itself, and typically moves a centre by 0.1 eV, or by 0.3 for an early metal's d and 0.7 for a metal's p."}, "notes": ["Our DFT code projects the states on free atoms' orbitals, made orthogonal by Löwdin's method, and our own script averages over energy, so counts and shares are approximate.", "A shell's centre is the mean energy of the middle 80% of its filled states, over all its element's atoms, and its marks are the means around their 10% and 90% points. Its count includes its share of the bonds, so a formally empty shell has one too.", "Energies are from the Fermi level, and states are counted down to −12 eV, or −17 for Ge 4s and Ge 4p. A shell may have gaps between its marks, so its centre is a mean and needn't be a level. Weight in a distant band can pull a mark far out, and the centre too.", "Densities of states are of both spins, and are converged to about 5%, except beside narrow peaks and in dips. Those at the Fermi level are averaged over about 0.1 eV, so beside a steep edge they take in its tail.", "The rest of the states lies in shells that aren't named, such as most elements' outer s, or in no orbital, as between the atoms. Most metals' empty p shells aren't projected on, so their neighbours' counts and shares take in part of that weight.", "The empty d shell of Sr is projected on for the shares, and not for the counts.", "The d shell of Sr is wide enough to take in part of the neighbours' states, so its weight at the Fermi level can be too high.", "The remaining notes are on the crystal's structure and ground state.", "r²SCAN puts the magnetic metals Cr, Fe and Co too low in energy beside many of their compounds, so one that has been made can seem unstable, most of all where that element is among its competing phases.", "r²SCAN can give a metal moments that are too large, or that the real one lacks, and can choose the wrong order."], "structure": {"cell": {"a": 4.134, "c": 10.652}, "sites": [["Sr", "2g", 0, 0.5, 0.2485], ["Co", "1a", 0, 0, 0], ["Co", "1b", 0.5, 0.5, 0], ["Co", "1c", 0.5, 0.5, 0.5], ["Ru", "1d", 0, 0, 0.5], ["Ge", "2g", 0, 0.5, 0.6101], ["Ge", "2g", 0, 0.5, 0.8912]], "relaxed_in": "r²SCAN", "starting_structure": "a calculated one, made by putting other elements into a structure from the Materials Project or the Crystallography Open Database and relaxing it with the learned potential PET-OMat"}, "values": {"filled_shells": {"Co 3d": {"electrons_per_atom": 7.9, "centre_eV": -1.88, "lower_mark_eV": -3.6, "upper_mark_eV": -0.7}, "Ru 4d": {"electrons_per_atom": 7.6, "centre_eV": -2.42, "lower_mark_eV": -4.7, "upper_mark_eV": -0.7}, "Ge 4s": {"electrons_per_atom": 1.5, "centre_eV": -8.92, "lower_mark_eV": -10.1, "upper_mark_eV": -4.9}, "Ge 4p": {"electrons_per_atom": 3.2, "centre_eV": -3.04, "lower_mark_eV": -4.9, "upper_mark_eV": -1.1}}, "states_at_the_fermi_level_per_eV_per_atom": 0.35, "mean_states_per_eV_per_atom_in_ranges_from_the_fermi_level": {"−1.5 to 0 eV": 1.0, "−0.3 to 0 eV": 0.41, "0 to 0.3 eV": 0.33, "0 to 1.5 eV": 0.56}, "shares_at_the_fermi_level_percent": {"Co 3d": 39, "Ge 4p": 24, "Ru 4d": 16, "Sr 4d": 11, "Ge 4s": 4, "the rest": 6}, "states_at_the_fermi_level_per_eV_per_atom_of_its_element": {"Sr 4d": 0.2, "Co 3d": 0.46, "Ru 4d": 0.57, "Ge 4s": 0.031, "Ge 4p": 0.21}}, "ground_state": {"method": "r²SCAN", "program": "our DFT code", "energy_above_hull_meV_per_atom": 5, "magnetic_order": "antiferromagnetic"}, "notes_on_the_results": {"notes": ["Within 1.5 eV of the Fermi level the density of states, per eV and atom and averaged over about 0.1 eV, is highest (1.66) at −0.85 eV. It stays above half of that from −1.98 to −0.53 eV, which reaches beyond those 1.5 eV. Within 1.5 eV of the Fermi level it is lowest (0.33) at +0.10 eV."]}, "run_times": {"this_property": ["Our DFT code, r²SCAN single point with density of states, with its SCF unconverged, 2 runs (20 atoms, 144 k-points, 847-point k-mesh for the density of states, spin-polarised): 7.7 to 8.3 min each on 16 vCPUs (AMD EPYC).", "Our DFT code, r²SCAN single point with density of states, 2 runs (20 atoms, 144 k-points, 847-point k-mesh for the density of states, spin-polarised): 7.5 min each on 32 vCPUs (AMD EPYC).", "Together these used 12 vCPU-hours.", "Of these, the runs added for the analysis of the shells (methods run: r²SCAN) used 6.2 vCPU-hours.", "Of these, the runs added for the analysis of the Fermi level (methods run: r²SCAN) used 6.0 vCPU-hours.", "A calculation may also rest on runs that weren't added for it."]}}